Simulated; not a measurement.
{"formula": "Ba2Te3O10", "space_group": "C2/m", "property": "refractive index and optical absorption", "method": {"name": "r²SCAN by independent particles, moved to HSE06's gap, without excitons, local fields, phonons or spin–orbit coupling", "program": "dft", "known_error": "In our tests on 54 crystals with direct gaps over 1.2 eV, it missed the refractive index measured below the gap by 3% on average, while Abbe numbers were about a quarter too high, and absorption near the edge was often only half the measured."}, "notes": ["If p, d or f levels of Te form a band edge, spin–orbit coupling mixes them, which can brighten a weak or forbidden transition, though not one that parity forbids, and can shrink the spread between polarisations.", "The onsets share the error of HSE06's gap. In our tests on 150 semiconductors to which it gave 1 to 4 eV, HSE06 missed the measured gap by 0.3 eV on average, and was up to about 1 eV too narrow in ionic ones."], "caution": "Some of these results are doubtful; see the notes after them.", "structure": {"cell": {"a": 18.703, "b": 5.958, "c": 8.649, "beta": 111.46}, "sites": [["Ba", "4i", 0.1209, 0, 0.7309], ["Ba", "4i", 0.2095, 0, 0.3071], ["Te", "4g", 0, 0.2541, 0], ["Te", "4i", 0.3205, 0, 0.9939], ["Te", "4i", 0.4211, 0, 0.5321], ["O", "4e", 0.25, 0.25, 0], ["O", "4h", 0, 0.2922, 0.5], ["O", "4i", 0.0246, 0, 0.1595], ["O", "4i", 0.274, 0, 0.7647], ["O", "4i", 0.3572, 0, 0.2289], ["O", "4i", 0.468, 0, 0.7601], ["O", "8j", 0.1133, 0.2474, 0.0104], ["O", "8j", 0.1475, 0.2657, 0.4998]], "relaxed_in": "r²SCAN", "starting_structure": "a calculated one from the Alexandria database"}, "values": {"refractive_index_at_long_wavelengths": 2.08, "electronic_permittivity": 4.32, "refractive_index_at_589_nm": 2.16, "refractive_index_at_589_nm_by_polarisation": {"along b": 2.14, "at 45° from c": 2.16, "at 24° from a": 2.17}, "birefringence_at_long_wavelengths": 0.02, "birefringence_at_589_nm": 0.028, "abbe_number": null, "onset_of_direct_absorption_at_1_per_μm_eV": 2.68, "onset_above_band_gap_eV": 1.31, "onset_of_direct_absorption_at_10_per_μm_eV": 3.61, "direct_absorption_at_589_nm_per_μm": 0.27, "efficiency_of_an_ideal_solar_cell_0.5_μm_thick_by_direct_absorption_percent": 12.2}, "ground_state": {"method": "r²SCAN", "program": "dft", "energy_above_hull_meV_per_atom": 102, "magnetic_order": "none"}, "notes_on_the_results": {"notes": ["Every transition is moved up by 0.69 eV, which makes the least direct gap 1.41 eV, as in HSE06. The band gap in HSE06 is 1.38 eV, and without phonons nothing is absorbed between the two.", "The transition across r²SCAN's least direct gap, at Γ, is weak: its Kane energy 2|p|²/m is 0.03 eV, as a mean over polarisations. The first transition at that point whose mean Kane energy is 1 eV or more lies 2.63 eV higher.", "Direct absorption that is under 1 per μm, but can still matter in a thick piece, begins at the least direct gap of 1.41 eV.", "Some polarisation reaches 1 per μm at 1.49 eV, but from 1.81 to 2.55 eV none does, and only at 2.86 eV do they all. The first polarisation lies along b and the last at 45° from c, 90° apart. In between, the strongest absorption falls back to 0.42 per μm, at 2.02 eV.", "Up to 8 eV, the mean ε₂, smoothed by 0.1 eV, has a peak of 2.6 at 6.6 eV.", "Light of 589 nm lies above the direct gap, so the index there is the real part of a complex one, which we haven't tested and which can change fast with the wavelength. The mean index rises by 0.0939 from 656 to 486 nm, for an Abbe number of 12.4, which doesn't count, since the crystal absorbs at or near those wavelengths.", "Sunlight (AM1.5G) offers 33.8 mA/cm² above the band gap of 1.38 eV, of which a film 500 nm thick on a mirror, with no reflection at its front, absorbs 12.6. With only the radiative loss of a perfect absorber with that gap, a film's efficiency would be 12.2%.", "A weaker band lies below the main absorption, and the onset at 1 per μm may be either's.", "The remaining notes are on the crystal's structure and ground state.", "At its size, the gap in r²SCAN is typically 20 to 40% too narrow, by our tests, and can be under half the real one."]}, "run_times": {"this_property": ["HSE06 single point with band energies (30 atoms, 50 k-points, bands at 2 k-points): 53 s on 32 vCPUs (Intel Xeon).", "r²SCAN single point with independent-particle optics (30 atoms, 80 k-points, 40-point k-mesh for the optics, 242 bands, k·p interpolation between the k-points): 70 s on 16 vCPUs (Intel Xeon).", "r²SCAN single point with independent-particle optics (30 atoms, 80 k-points, 1 k-point for the optics, 59 empty bands): 31 s on 16 vCPUs (Intel Xeon).", "Together these used 55 vCPU-minutes."]}}